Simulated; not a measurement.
{"defect": "a vacancy of Al", "place": "3.7 Å into the In₀.₅Al₀.₅As from interface 1, the (001) interface of In₀.₅Ga₀.₅As under In₀.₅Al₀.₅As", "stack": "In₀.₅Al₀.₅As on In₀.₅Ga₀.₅As(001)", "series": ["the Al vacancy in a stack of In₀.₅Al₀.₅As on In₀.₅Ga₀.₅As(001), by its depth at interface 1, the (001) interface of In₀.₅Ga₀.₅As under In₀.₅Al₀.₅As"], "model": "The clean cell has 192 atoms and is 11.8 × 11.8 Å in the plane. It repeats 19 Å of In₀.₅Ga₀.₅As and 16 Å of In₀.₅Al₀.₅As, with no vacuum. The cell is a coherent (001) superlattice of 19 Å of In₀.₅Ga₀.₅As and 16 Å of In₀.₅Al₀.₅As, with InP's r²SCAN lattice constant in the plane (a = 5.907 Å). The In₀.₅Ga₀.₅As is stretched by 0.3%. The In₀.₅Al₀.₅As is stretched by 0.3%. An alloy is ordered, so that each site's four neighbours have their sublattice's mean composition, and its band edges differ somewhat from a random one's. It was built from the ideal lattices, and r²SCAN relaxed its atoms and its period.", "method": "Plane-wave PAW DFT in our DFT code, with waves that fade out about a cutoff of 510 eV and end at 561, the one k-point (¼, ¼, ¼) and 0.01 eV of Gaussian smearing. The meta-GGA r²SCAN and the screened hybrid HSE06 each relaxed all the atoms, at a fixed lattice. The learned potential PET-MAD, which knows no charge, relaxed 70 starts near this site and proposed 32 forms. Rough neutral single points, and then the relaxed states' orbitals, suggested which charges could be stable with the Fermi level between about -0.2 and 1.2 eV on HSE06's scale below. No charge past ±4 was tried, nor past ±2 in a cell that differs from the clean one only by an O atom or an added H. r²SCAN relaxed the likeliest forms, and some that were built by rule, with the charge +3, +2, +1, 0, −1, −2 or −3. In each charge that it held, it also relaxed any new form among the lowest two that another learned potential found from those forms and 32 or more distortions. That search had two rounds, whose starts and forms are counted together, repeats included. The second had more and other distortions, and handed up to twice as many forms to r²SCAN. HSE06 relaxed the lowest of them and further starts, with the charge +3, +2, +1, 0, −1, −2 or −3. Each charge's lowest state was then solved again, in every functional, with a free spin and a search for lower electronic states. A charge counts only if it stays at the defect. Its periodic images are removed by this study's own solution of Komsa and Pasquarello's model, with a Gaussian charge and a fitted dipole between layers of calculated permittivity, lined up at the far atoms. As a check, HSE06 relaxed each state again in a cell of twice the area, without that search. A layer's band edges are calculated apart, in the same functional on a k-mesh, and lined up by the potential at its inner atoms. They are the bulk material's, and lack a thin layer's confinement, though a monolayer's are those of the lone sheet. A crystal's have r²SCAN's shift from spin–orbit coupling, which nothing else has, and a glass's lie in the tails of its bands. No energy has vibrations or temperature.", "known_errors": "Against 10 measured levels of dangling bonds at Si and SiC under SiO₂, HSE06 was 0.58 eV off on average (28% of the gap). That failed our check, as it did no better between like cases than predicting no change. On Si its +1/0 levels were on average 0.31 eV too low (28%), and its 0/−1 levels 0.13 eV too high (12%). On SiC those of a C adatom over a second-layer C, which may not be the measured centre, were 2.01 eV too high (62%). Against 46 measured levels of main-group defects in bulk crystals, placed in the middle of such stacks' channels, HSE06 gave a value for 43, and was 0.13 eV off on average (7% of the gap). That missed our marks, but beat predicting no change between like cases. Against 24 measured levels of transition metals placed likewise, HSE06 was 0.18 eV off on average (13% of the gap). That passed our check. Against 7 measured valence offsets of heterojunctions, HSE06 was 0.12 eV off on average (23% of their size). That missed our marks, but beat predicting no change between like cases. HSE06's isotropic hyperfine couplings were a median of 22% from 9 measured ones. That missed our marks, but beat predicting no change between like cases. This stack's HSE06 barrier for holes from In₀.₅Ga₀.₅As into In₀.₅Al₀.₅As, as a mean over its interfaces, is 0.00 eV (1%) over the median of 2 laboratories' measurements. A 4×4 k-mesh moved r²SCAN's formation energies of seven defects by up to 0.03 eV (about 1%) in a stack on Si that is 12 Å wide, and a Si vacancy's by 0.18 eV (about 5%) in one of 11 Å. The search for forms had one round unless the method says two, and it can miss a lower one, above all in a glass. After one round, a harder search put some charge over 0.1 eV lower in r²SCAN in 18 of 70 random defects, by 0.55 eV on average (19% of those formation energies) and up to 1.3. After two, a third round did so in 8 of 50 others, by 0.47 eV on average (23% of those formation energies) and up to 1.0. A state with fewer than two unpaired electrons had our DFT code's light search for lower electronic states, and its standard one lowered none of 180 such states. In 139 defects, VASP's r²SCAN levels on the same structures differed by 0.02 eV on average (0.8% of the first layer's HSE06 gap).", "notes": ["In HSE06's charge +3, +2, +1 and 0 a neighbouring As has moved into the vacant site and left its own, which makes another defect. So a level between such a charge and another joins two different defects.", "At a level outside the gap of In₀.₅Ga₀.₅As, one of the two charges would in time give its carrier to those bands. It stays at the defect here, since this thin cell's gap is wider or its own atoms hold it.", "In HISS charge −1 has another spin than in HSE06."], "conventions": "Edges, levels and orbitals count from each functional's own valence edge of In₀.₅Ga₀.₅As, where that layer comes nearest to the defect. A formation energy has the Fermi level there, and exchanges atoms with fcc Al. A solid element has its r²SCAN structure, a dense k-mesh, and no spin unless it's Cr, Mn, Fe, Co or Ni. A hybrid's energy for a metal is a doubtful zero, as the program often warned there of an unstable state, and its search lowered Co and Ni by 0.1 to 0.3 eV an atom. Atoms keep their numbers in the clean stack. The near atoms' places count from the defect's centre, with z across the layers. Each is at its periodic image nearest that, so a bond may cross the cell's edge. An IAO charge is an atom's charge in our DFT code's intrinsic atomic orbitals. A distortion includes any shift of whole layers against each other, which so small a cell can exaggerate.", "the_site_in_the_clean_stack_in_HSE06": {"atoms": [{"atom": "Al125", "bonds_angstrom": ["As 2.482", "As 2.482", "As 2.482", "As 2.482"], "bond_angles_degrees": [106.9, 107.0, 107.0, 108.3, 113.9, 113.9], "iao_charge": 0.34}], "distances_between_its_neighbours_angstrom": [3.99, 3.99, 3.99, 4.02, 4.16, 4.16]}, "band_edges_eV": {"HSE06": {"In₀.₅Ga₀.₅As": {"valence": 0.0, "conduction": 0.51}, "In₀.₅Al₀.₅As": {"valence": -0.22, "conduction": 1.11}}, "HISS": {"In₀.₅Ga₀.₅As": {"valence": 0.0, "conduction": 0.83}, "In₀.₅Al₀.₅As": {"valence": -0.24, "conduction": 1.47}}, "TASK": {"In₀.₅Ga₀.₅As": {"valence": 0.0, "conduction": 0.82}, "In₀.₅Al₀.₅As": {"valence": -0.26, "conduction": 1.62}}, "r²SCAN": {"In₀.₅Ga₀.₅As": {"valence": 0.0, "conduction": 0.19}, "In₀.₅Al₀.₅As": {"valence": -0.22, "conduction": 0.85}}, "G₀W₀ from HSE06, in the bulk crystal, on HSE06's scale, with no like correction to the defect's levels": {"known_error": "G₀W₀'s edges aren't shown to be better than the hybrids'. It has no vertex terms or vibrations, its gap of Si is 1.41 eV, or 26% over the 1.12 measured at room temperature, and a start from r²SCAN made seven crystals' gaps 6 to 15% narrower.", "In₀.₅Ga₀.₅As": {"valence": -0.54, "conduction": 0.13}, "In₀.₅Al₀.₅As": {"valence": -0.81, "conduction": 0.78}}}, "lowest held charges as the Fermi level rises through the gap of In₀.₅Ga₀.₅As": {"HSE06": ["+1"], "HISS": ["+1", "−2", "−3"], "TASK": ["+1", "−2", "−3"], "r²SCAN": ["+1"]}, "charge_transition_levels": [{"charges": "+3/+2", "eV": {"HSE06": 0.1, "HISS": 0.3, "TASK": -0.1}, "against In₀.₅Ga₀.₅As": {"in the gap": ["HSE06", "HISS"], "under the valence edge": ["TASK"]}, "in_HSE06": {"both_charges_can_be_the_lowest": false, "mass_weighted_distortion_angstrom_root_u": 11.1, "from the edges of In₀.₅Ga₀.₅As, eV": {"over_valence": 0.1, "under_conduction": 0.41}, "from the edges of In₀.₅Al₀.₅As, eV": {"over_valence": 0.32, "under_conduction": 1.01}, "at the fixed atoms of charge +3": {"vertical_level_eV": 0.64, "relaxation_energy_eV": 0.54}, "eV in a cell of twice the area": 0.05}}, {"charges": "+3/+1", "eV": {"HSE06": -0.24, "HISS": -0.05, "TASK": -0.39, "r²SCAN": -0.45}, "against In₀.₅Ga₀.₅As": {"under the valence edge": ["HSE06", "HISS", "TASK", "r²SCAN"]}, "in_HSE06": {"both_charges_can_be_the_lowest": true, "mass_weighted_distortion_angstrom_root_u": 33.3, "note": "The two charges differ in their bonds, so the distortion and any relaxation energy include that rebonding, which may have a barrier.", "from the edges of In₀.₅Ga₀.₅As, eV": {"over_valence": -0.24, "under_conduction": 0.75}, "from the edges of In₀.₅Al₀.₅As, eV": {"over_valence": -0.02, "under_conduction": 1.35}, "eV in a cell of twice the area": -0.19}}, {"charges": "+2/+1", "eV": {"HSE06": -0.58, "HISS": -0.41, "TASK": -0.68}, "against In₀.₅Ga₀.₅As": {"under the valence edge": ["HSE06", "HISS", "TASK"]}, "in_HSE06": {"both_charges_can_be_the_lowest": false, "mass_weighted_distortion_angstrom_root_u": 32.8, "note": "The two charges differ in their bonds, so the distortion and any relaxation energy include that rebonding, which may have a barrier.", "from the edges of In₀.₅Ga₀.₅As, eV": {"over_valence": -0.58, "under_conduction": 1.09}, "from the edges of In₀.₅Al₀.₅As, eV": {"over_valence": -0.35, "under_conduction": 1.69}, "at the fixed atoms of charge +2": {"vertical_level_eV": 0.13, "relaxation_energy_eV": 0.71}, "eV in a cell of twice the area": -0.44}}, {"charges": "+1/0", "eV": {"HSE06": 0.97, "HISS": 1.21, "TASK": 0.89, "r²SCAN": 0.72}, "against In₀.₅Ga₀.₅As": {"over the conduction edge": ["HSE06", "HISS", "TASK", "r²SCAN"]}, "in_HSE06": {"both_charges_can_be_the_lowest": false, "mass_weighted_distortion_angstrom_root_u": 36.1, "note": "The two charges differ in their bonds, so the distortion and any relaxation energy include that rebonding, which may have a barrier.", "from the edges of In₀.₅Ga₀.₅As, eV": {"over_valence": 0.97, "under_conduction": -0.46}, "from the edges of In₀.₅Al₀.₅As, eV": {"over_valence": 1.19, "under_conduction": 0.14}, "at the fixed atoms of charge +1": {"vertical_level_eV": 1.26, "relaxation_energy_eV": 0.29}, "at the fixed atoms of charge 0": {"vertical_level_eV": 0.4, "relaxation_energy_eV": 0.58}, "eV in a cell of twice the area": 0.87}}, {"charges": "+1/−2", "eV": {"HSE06": 0.52, "HISS": 0.65, "TASK": 0.31, "r²SCAN": 0.26}, "against In₀.₅Ga₀.₅As": {"over the conduction edge": ["HSE06", "r²SCAN"], "in the gap": ["HISS", "TASK"]}, "in_HSE06": {"both_charges_can_be_the_lowest": true, "mass_weighted_distortion_angstrom_root_u": 22.7, "note": "The two charges differ in their bonds, so the distortion and any relaxation energy include that rebonding, which may have a barrier.", "from the edges of In₀.₅Ga₀.₅As, eV": {"over_valence": 0.52, "under_conduction": -0.01}, "from the edges of In₀.₅Al₀.₅As, eV": {"over_valence": 0.74, "under_conduction": 0.59}, "eV in a cell of twice the area": 0.5}}, {"charges": "0/−1", "eV": {"HSE06": 0.36, "HISS": 0.3, "TASK": -0.11, "r²SCAN": 0.0}, "against In₀.₅Ga₀.₅As": {"in the gap": ["HSE06", "HISS", "r²SCAN"], "under the valence edge": ["TASK"]}, "in_HSE06": {"both_charges_can_be_the_lowest": false, "mass_weighted_distortion_angstrom_root_u": 27.3, "note": "The two charges differ in their bonds, so the distortion and any relaxation energy include that rebonding, which may have a barrier.", "from the edges of In₀.₅Ga₀.₅As, eV": {"over_valence": 0.36, "under_conduction": 0.15}, "from the edges of In₀.₅Al₀.₅As, eV": {"over_valence": 0.58, "under_conduction": 0.75}, "at the fixed atoms of charge 0": {"vertical_level_eV": 1.02, "relaxation_energy_eV": 0.65}, "at the fixed atoms of charge −1": {"vertical_level_eV": -0.23, "relaxation_energy_eV": 0.59}, "eV in a cell of twice the area": 0.42}}, {"charges": "−1/−2", "eV": {"HSE06": 0.23, "HISS": 0.43, "TASK": 0.16, "r²SCAN": 0.06}, "against In₀.₅Ga₀.₅As": {"in the gap": ["HSE06", "HISS", "TASK", "r²SCAN"]}, "in_HSE06": {"both_charges_can_be_the_lowest": false, "mass_weighted_distortion_angstrom_root_u": 4.3, "from the edges of In₀.₅Ga₀.₅As, eV": {"over_valence": 0.23, "under_conduction": 0.29}, "from the edges of In₀.₅Al₀.₅As, eV": {"over_valence": 0.45, "under_conduction": 0.88}, "at the fixed atoms of charge −1": {"vertical_level_eV": 0.43, "relaxation_energy_eV": 0.2}, "at the fixed atoms of charge −2": {"vertical_level_eV": 0.07, "relaxation_energy_eV": 0.16}, "eV in a cell of twice the area": 0.22}}, {"charges": "−2/−3", "eV": {"HSE06": 0.58, "HISS": 0.81, "TASK": 0.55, "r²SCAN": 0.4}, "against In₀.₅Ga₀.₅As": {"over the conduction edge": ["HSE06", "r²SCAN"], "in the gap": ["HISS", "TASK"]}, "in_HSE06": {"both_charges_can_be_the_lowest": true, "mass_weighted_distortion_angstrom_root_u": 4.5, "from the edges of In₀.₅Ga₀.₅As, eV": {"over_valence": 0.58, "under_conduction": -0.07}, "from the edges of In₀.₅Al₀.₅As, eV": {"over_valence": 0.8, "under_conduction": 0.53}, "at the fixed atoms of charge −2": {"vertical_level_eV": 0.89, "relaxation_energy_eV": 0.31}, "at the fixed atoms of charge −3": {"vertical_level_eV": 0.41, "relaxation_energy_eV": 0.17}, "eV in a cell of twice the area": 0.49}}], "U = E(q+1) + E(q−1) − 2E(q), in eV, by q": {"+2": {"HSE06": -0.68, "HISS": -0.71, "TASK": -0.58}, "+1": {"HSE06": 1.55, "HISS": 1.62, "TASK": 1.57}, "0": {"HSE06": -0.61, "HISS": -0.92, "TASK": -1.0, "r²SCAN": -0.72}, "−1": {"HSE06": -0.14, "HISS": 0.14, "TASK": 0.27, "r²SCAN": 0.05}, "−2": {"HSE06": 0.35, "HISS": 0.37, "TASK": 0.4, "r²SCAN": 0.34}}, "charge_states": [{"charge": "+3", "formation_energy_eV": {"HSE06": 3.77, "HISS": 3.81, "r²SCAN": 4.41}, "in_HSE06": {"net_spin_moment_mu_B": 0, "atoms": [{"atom": "As130", "bonds_angstrom": {"As113": 2.469, "Al142": 2.511, "In122": 2.648, "In137": 2.665}, "bond_angles_degrees": [104.0, 106.3, 106.8, 109.3, 110.0, 119.3], "iao_charge": -0.14, "iao_charge_in_the_clean_stack": -0.29}, {"atom": "As133", "bonds_angstrom": {"As113": 2.497, "Al141": 2.53, "In123": 2.657, "In139": 2.666}, "bond_angles_degrees": [105.5, 106.5, 108.6, 109.9, 110.2, 115.7], "iao_charge": -0.15, "iao_charge_in_the_clean_stack": -0.29}, {"atom": "As118", "bonds_angstrom": {"As113": 2.496, "Al110": 2.523, "In124": 2.652, "In107": 2.661}, "bond_angles_degrees": [106.0, 107.2, 109.1, 109.7, 110.0, 114.5], "iao_charge": -0.14, "iao_charge_in_the_clean_stack": -0.29}, {"atom": "As113", "bonds_angstrom": {"As130": 2.469, "As118": 2.496, "As133": 2.497}, "bond_angles_degrees": [103.2, 104.0, 105.8], "iao_charge": 0.11, "iao_charge_in_the_clean_stack": -0.29}, {"atom": "In105", "bonds_angstrom": {"As103": 2.562, "As98": 2.563, "As120": 2.569}, "bond_angles_degrees": [115.1, 119.0, 119.2], "iao_charge": 0.38, "iao_charge_in_the_clean_stack": 0.25}, {"atom": "Al109", "bonds_angstrom": {"As97": 2.398, "As101": 2.404, "As117": 2.41}, "bond_angles_degrees": [117.7, 118.8, 120.9], "iao_charge": 0.45, "iao_charge_in_the_clean_stack": 0.33}, {"atom": "In121", "bonds_angstrom": {"As135": 2.563, "As129": 2.566, "As119": 2.573}, "bond_angles_degrees": [115.0, 118.8, 120.1], "iao_charge": 0.38, "iao_charge_in_the_clean_stack": 0.25}], "distances_across_the_defect_angstrom": {"As130–As113": 2.47, "As118–As113": 2.5, "As133–As113": 2.5, "As130–As133": 3.89, "As130–As118": 3.91, "As133–As118": 3.98}, "new_bonds_angstrom": {"As113–As118": 2.5, "As113–As130": 2.47, "As113–As133": 2.5}, "broken_bonds_angstrom": {"In105–As113": 4.44, "Al109–As113": 4.69, "As113–In121": 4.46}, "largest_move_of_a_host_atom_angstrom": {"within 5 Å": 2.37, "beyond": 0.15}, "localised_orbitals": [{"eV": 0.6, "spin": "both", "filling": 0.0, "share_on_the_near_atoms": 0.63, "largest_shares": {"In121": 0.15, "In105": 0.14, "Al109": 0.08, "As113": 0.08}}], "included_correction_for_periodic_images_eV": 0.25, "near_atoms_angstrom": {"As113": [-0.14, 0.02, -0.01], "As118": [1.36, -1.47, -1.34], "As133": [1.36, 1.33, 1.49], "As130": [-1.29, -1.52, 1.54], "Al110": [-0.01, -2.92, -2.88], "In107": [2.94, 0.03, -2.86], "Al141": [-0.01, 2.87, 2.97], "In123": [2.94, 2.9, 0.04], "In122": [-2.94, -2.98, 0.07], "In137": [-2.91, -0.03, 3.04], "In124": [2.97, -2.99, 0.12], "In139": [2.99, -0.1, 3.03], "Al142": [0.08, -3.03, 3.0], "In105": [-3.26, -0.25, -3.17], "In121": [-3.25, 3.2, 0.3], "Al109": [0.31, 3.34, -3.3], "As98": [-1.31, -1.42, -4.36], "As129": [-1.3, 4.39, 1.47], "As101": [1.36, 1.46, -4.39], "As117": [1.37, 4.42, -1.43], "As134": [1.37, -4.51, 1.51], "As135": [-4.57, 1.38, 1.54], "As120": [-4.58, -1.53, -1.39], "As97": [-1.41, 4.54, -4.47], "As103": [-4.58, 1.55, -4.42], "As119": [-4.58, 4.46, -1.5]}}, "change of HSE06's formation energy in a cell of twice the area, eV": 0.05}, {"charge": "+2", "formation_energy_eV": {"HSE06": 3.88, "HISS": 4.11}, "in_HSE06": {"net_spin_moment_mu_B": 1, "atoms": [{"atom": "As130", "bonds_angstrom": {"As113": 2.472, "Al142": 2.505, "In122": 2.655, "In137": 2.664}, "bond_angles_degrees": [103.3, 106.2, 106.3, 110.1, 111.3, 118.6], "iao_charge": -0.15, "iao_charge_in_the_clean_stack": -0.29}, {"atom": "As133", "bonds_angstrom": {"As113": 2.499, "Al141": 2.523, "In139": 2.659, "In123": 2.66}, "bond_angles_degrees": [105.9, 106.6, 109.1, 109.9, 110.2, 114.8], "iao_charge": -0.15, "iao_charge_in_the_clean_stack": -0.29}, {"atom": "As118", "bonds_angstrom": {"As113": 2.496, "Al110": 2.519, "In124": 2.655, "In107": 2.662}, "bond_angles_degrees": [106.4, 107.9, 108.6, 108.8, 110.6, 114.4], "iao_charge": -0.15, "iao_charge_in_the_clean_stack": -0.29}, {"atom": "As113", "bonds_angstrom": {"As130": 2.472, "As118": 2.496, "As133": 2.499}, "bond_angles_degrees": [104.3, 104.4, 106.0], "iao_charge": 0.14, "iao_charge_in_the_clean_stack": -0.29}, {"atom": "In105", "bonds_angstrom": {"As103": 2.624, "As120": 2.628, "As98": 2.666}, "bond_angles_degrees": [105.9, 107.1, 107.3], "iao_charge": 0.19, "iao_charge_in_the_clean_stack": 0.25}, {"atom": "Al109", "bonds_angstrom": {"As97": 2.402, "As101": 2.406, "As117": 2.411}, "bond_angles_degrees": [117.7, 118.7, 119.6], "iao_charge": 0.44, "iao_charge_in_the_clean_stack": 0.33}, {"atom": "In121", "bonds_angstrom": {"As135": 2.615, "As119": 2.622, "As129": 2.661}, "bond_angles_degrees": [107.9, 108.3, 108.6], "iao_charge": 0.21, "iao_charge_in_the_clean_stack": 0.25}], "distances_across_the_defect_angstrom": {"As130–As113": 2.47, "As118–As113": 2.5, "As133–As113": 2.5, "As130–As133": 3.92, "As130–As118": 3.93, "As133–As118": 3.99}, "new_bonds_angstrom": {"As113–As118": 2.5, "As113–As130": 2.47, "As113–As133": 2.5}, "broken_bonds_angstrom": {"In105–As113": 3.98, "Al109–As113": 4.68, "As113–In121": 4.03}, "largest_move_of_a_host_atom_angstrom": {"within 5 Å": 2.41, "beyond": 0.15}, "hirshfeld_spins": {"In105": 0.23, "In121": 0.2, "As103": 0.06, "As119": 0.05}, "hyperfine_couplings_MHz": [{"atom": "In105", "isotope": "In-115", "isotropic": 719.7, "principal_values": [643.8, 650.7, 864.6]}, {"atom": "In121", "isotope": "In-115", "isotropic": 491.6, "principal_values": [423.6, 429.8, 621.3]}, {"atom": "As113", "isotope": "As-75", "isotropic": 468.2, "principal_values": [462.9, 466.0, 475.7]}, {"atom": "As103", "isotope": "As-75", "isotropic": 21.0, "principal_values": [-2.5, -0.8, 66.3]}], "localised_orbitals": [{"eV": 0.1, "spin": "down", "filling": 0.0, "share_on_the_near_atoms": 0.56, "largest_shares": {"In105": 0.2, "In121": 0.18, "As103": 0.05, "As119": 0.05}}, {"eV": 1.0, "spin": "up", "filling": 0.0, "share_on_the_near_atoms": 0.47, "largest_shares": {"In105": 0.14, "In121": 0.13, "Al109": 0.07, "As129": 0.05}}, {"eV": 1.19, "spin": "up", "filling": 0.0, "share_on_the_near_atoms": 0.54, "largest_shares": {"As113": 0.14, "As118": 0.07, "In121": 0.05, "As133": 0.05}}], "included_correction_for_periodic_images_eV": 0.11, "near_atoms_angstrom": {"As113": [-0.12, -0.01, 0.0], "As133": [1.38, 1.33, 1.49], "As118": [1.37, -1.49, -1.34], "As130": [-1.29, -1.55, 1.54], "In105": [-3.0, 0.21, -2.74], "Al110": [-0.04, -2.89, -2.88], "Al141": [-0.03, 2.87, 2.91], "In107": [2.95, 0.04, -2.84], "In121": [-3.02, 2.79, -0.13], "In123": [2.96, 2.88, 0.02], "In137": [-2.93, -0.04, 3.0], "In122": [-2.96, -2.98, 0.04], "In124": [2.98, -3.02, 0.11], "In139": [3.0, -0.12, 3.02], "Al142": [0.08, -3.06, 2.99], "As98": [-1.39, -1.3, -4.23], "Al109": [0.27, 3.32, -3.27], "As129": [-1.37, 4.26, 1.34], "As101": [1.36, 1.47, -4.37], "As117": [1.38, 4.43, -1.44], "As135": [-4.53, 1.39, 1.48], "As134": [1.37, -4.54, 1.49], "As120": [-4.53, -1.48, -1.42], "As103": [-4.56, 1.54, -4.37], "As97": [-1.41, 4.55, -4.46], "As119": [-4.56, 4.43, -1.5]}}, "change of HSE06's formation energy in a cell of twice the area, eV": 0.0}, {"charge": "+1", "formation_energy_eV": {"HSE06": 3.3, "HISS": 3.7, "r²SCAN": 3.51}, "in_HSE06": {"net_spin_moment_mu_B": 0, "atoms": [{"atom": "As130", "bonds_angstrom": {"As113": 2.481, "As133": 2.49, "As118": 2.501}, "bond_angles_degrees": [104.6, 105.1, 106.2], "iao_charge": 0.14, "iao_charge_in_the_clean_stack": -0.29}, {"atom": "As133", "bonds_angstrom": {"As130": 2.49, "Al141": 2.516, "In123": 2.635, "In139": 2.663}, "bond_angles_degrees": [106.9, 107.4, 108.0, 108.5, 110.8, 115.0], "iao_charge": -0.16, "iao_charge_in_the_clean_stack": -0.29}, {"atom": "As118", "bonds_angstrom": {"As130": 2.501, "Al110": 2.524, "In107": 2.645, "In124": 2.663}, "bond_angles_degrees": [105.9, 107.4, 108.8, 109.5, 111.4, 113.6], "iao_charge": -0.16, "iao_charge_in_the_clean_stack": -0.29}, {"atom": "As113", "bonds_angstrom": {"As130": 2.481, "Al109": 2.499, "In105": 2.663, "In121": 2.663}, "bond_angles_degrees": [102.4, 104.9, 105.8, 111.5, 112.5, 118.2], "iao_charge": -0.16, "iao_charge_in_the_clean_stack": -0.29}, {"atom": "In122", "bonds_angstrom": {"As136": 2.676, "As120": 2.689, "As114": 2.746, "In137": 3.028}, "bond_angles_degrees": [98.4, 99.3, 99.8, 100.4, 102.1, 148.3], "iao_charge": 0.12, "iao_charge_in_the_clean_stack": 0.25}, {"atom": "In137", "bonds_angstrom": {"As152": 2.665, "As135": 2.685, "As145": 2.739, "In122": 3.028}, "bond_angles_degrees": [98.1, 100.6, 100.7, 101.4, 101.5, 147.0], "iao_charge": 0.13, "iao_charge_in_the_clean_stack": 0.25}, {"atom": "Al142", "bonds_angstrom": {"As146": 2.405, "As150": 2.414, "As134": 2.416}, "bond_angles_degrees": [117.7, 117.7, 117.9], "iao_charge": 0.42, "iao_charge_in_the_clean_stack": 0.34}], "distances_across_the_defect_angstrom": {"As130–As113": 2.48, "As130–As133": 2.49, "As130–As118": 2.5, "As133–As113": 3.93, "As118–As113": 3.95, "As133–As118": 3.99}, "new_bonds_angstrom": {"As113–As130": 2.48, "As118–As130": 2.5, "In122–In137": 3.03, "As130–As133": 2.49}, "broken_bonds_angstrom": {"In122–As130": 3.82, "As130–In137": 3.81, "As130–Al142": 4.62}, "largest_move_of_a_host_atom_angstrom": {"within 5 Å": 2.42, "beyond": 0.22}, "localised_orbitals": [{"eV": 1.23, "spin": "both", "filling": 0.0, "share_on_the_near_atoms": 0.53, "largest_shares": {"As130": 0.14, "As118": 0.08, "As113": 0.06, "In122": 0.04}}], "included_correction_for_periodic_images_eV": 0.03, "near_atoms_angstrom": {"As130": [-0.1, 0.02, 0.04], "As118": [1.39, -1.34, -1.44], "As133": [1.4, 1.49, 1.37], "As113": [-1.3, 1.57, -1.49], "In122": [-2.86, -2.58, 0.46], "In137": [-2.89, -0.43, 2.6], "Al110": [-0.04, -2.87, -2.85], "Al141": [-0.06, 2.87, 2.9], "In105": [-2.96, 0.02, -2.88], "In124": [2.97, -2.87, 0.05], "In139": [2.96, -0.04, 2.89], "In121": [-2.97, 2.96, 0.05], "In107": [3.01, 0.12, -2.94], "Al109": [0.07, 3.07, -2.96], "In123": [2.99, 3.04, -0.05], "As114": [-1.4, -4.18, -1.22], "As145": [-1.42, 1.24, 4.19], "Al142": [0.21, -3.29, 3.25], "As150": [1.35, -1.5, 4.39], "As134": [1.38, -4.44, 1.47], "As120": [-4.49, -1.47, -1.36], "As135": [-4.5, 1.41, 1.49], "As136": [-4.54, -4.4, 1.48], "As152": [-4.55, -1.53, 4.37], "As146": [-1.43, -4.54, 4.48]}}, "change of HSE06's formation energy in a cell of twice the area, eV": 0.14, "higher_forms_without_the_electronic_search": {"r²SCAN": [{"eV_higher": 0.17, "net_spin_moment_mu_B": 0, "new_bonds_angstrom": {"In105–In121": 3.0, "As113–As118": 2.5, "As113–As130": 2.48, "As113–As133": 2.51}, "broken_bonds_angstrom": {"In105–As113": 3.81, "Al109–As113": 4.67, "As113–In121": 3.84}}, {"eV_higher": 1.27, "net_spin_moment_mu_B": 0}]}}, {"charge": "0", "formation_energy_eV": {"HSE06": 4.27, "HISS": 4.92, "r²SCAN": 4.23}, "in_HSE06": {"net_spin_moment_mu_B": 1, "atoms": [{"atom": "As130", "bonds_angstrom": {"As118": 2.502, "Al142": 2.517, "In137": 2.64, "In122": 2.671}, "bond_angles_degrees": [105.5, 106.9, 108.1, 109.6, 112.1, 114.2], "iao_charge": -0.17, "iao_charge_in_the_clean_stack": -0.29}, {"atom": "As133", "bonds_angstrom": {"As118": 2.475, "Al141": 2.49, "In139": 2.665, "In123": 2.669}, "bond_angles_degrees": [102.3, 104.1, 105.8, 111.2, 114.5, 117.4], "iao_charge": -0.16, "iao_charge_in_the_clean_stack": -0.29}, {"atom": "As118", "bonds_angstrom": {"As133": 2.475, "As113": 2.49, "As130": 2.502}, "bond_angles_degrees": [104.7, 105.3, 106.5], "iao_charge": 0.14, "iao_charge_in_the_clean_stack": -0.29}, {"atom": "As113", "bonds_angstrom": {"As118": 2.49, "Al109": 2.525, "In121": 2.65, "In105": 2.663}, "bond_angles_degrees": [106.7, 107.4, 108.0, 108.2, 111.8, 114.5], "iao_charge": -0.16, "iao_charge_in_the_clean_stack": -0.29}, {"atom": "In107", "bonds_angstrom": {"As115": 2.66, "As100": 2.666, "As101": 2.709, "In124": 3.005}, "bond_angles_degrees": [98.8, 100.8, 102.4, 102.8, 108.4, 138.7], "iao_charge": 0.13, "iao_charge_in_the_clean_stack": 0.25}, {"atom": "Al110", "bonds_angstrom": {"As102": 2.463, "As114": 2.467, "As98": 2.527}, "bond_angles_degrees": [106.0, 106.8, 111.0], "iao_charge": 0.22, "iao_charge_in_the_clean_stack": 0.33}, {"atom": "In124", "bonds_angstrom": {"As116": 2.707, "As134": 2.788, "As132": 2.861, "In107": 3.005}, "bond_angles_degrees": [89.8, 90.0, 93.9, 98.0, 103.0, 158.7], "iao_charge": 0.1, "iao_charge_in_the_clean_stack": 0.25}], "distances_across_the_defect_angstrom": {"As133–As118": 2.48, "As118–As113": 2.49, "As130–As118": 2.5, "As133–As113": 3.93, "As130–As133": 3.96, "As130–As113": 4.0}, "new_bonds_angstrom": {"In107–In124": 3.01, "As113–As118": 2.49, "As118–As130": 2.5, "As118–As133": 2.48}, "broken_bonds_angstrom": {"In107–As118": 3.89, "Al110–As118": 4.23, "As118–In124": 3.7}, "largest_move_of_a_host_atom_angstrom": {"within 5 Å": 2.46, "beyond": 0.24}, "hirshfeld_spins": {"Al110": 0.23, "In107": 0.15, "In124": 0.09, "As115": 0.05}, "hyperfine_couplings_MHz": [{"atom": "In107", "isotope": "In-115", "isotropic": 1934.5, "principal_values": [1890.9, 1901.3, 2011.4]}, {"atom": "In124", "isotope": "In-115", "isotropic": -512.1, "principal_values": [-546.4, -539.7, -450.1]}, {"atom": "Al110", "isotope": "Al-27", "isotropic": 397.9, "principal_values": [376.2, 377.4, 440.2]}, {"atom": "As115", "isotope": "As-75", "isotropic": 151.0, "principal_values": [136.7, 139.7, 176.5]}], "localised_orbitals": [{"eV": 0.4, "spin": "up", "filling": 1.0, "share_on_the_near_atoms": 0.47, "largest_shares": {"Al110": 0.18, "In107": 0.14, "In124": 0.08, "As115": 0.05}}, {"eV": 1.06, "spin": "down", "filling": 0.0, "share_on_the_near_atoms": 0.46, "largest_shares": {"Al110": 0.16, "In107": 0.13, "In124": 0.09, "As115": 0.04}}, {"eV": 1.48, "spin": "up", "filling": 0.0, "share_on_the_near_atoms": 0.45, "largest_shares": {"As118": 0.12, "As113": 0.08, "As130": 0.04, "In124": 0.04}}, {"eV": 1.5, "spin": "down", "filling": 0.0, "share_on_the_near_atoms": 0.44, "largest_shares": {"As118": 0.12, "As113": 0.08, "As130": 0.04, "Al109": 0.03}}], "included_correction_for_periodic_images_eV": 0.0, "near_atoms_angstrom": {"As118": [0.08, 0.03, 0.01], "As130": [-1.42, -1.32, 1.48], "As113": [-1.39, 1.51, -1.34], "As133": [1.29, 1.57, 1.54], "In124": [2.57, -2.62, -0.7], "In107": [2.94, -0.32, -2.6], "Al142": [0.01, -2.87, 2.85], "In105": [-2.9, -0.08, -2.85], "Al109": [0.07, 2.9, -2.87], "In139": [2.95, -0.02, 2.88], "In122": [-2.96, -2.91, -0.02], "In123": [2.95, 2.97, -0.01], "Al110": [0.19, -3.1, -2.82], "In137": [-3.04, 0.12, 2.99], "Al141": [-0.09, 3.07, 2.97], "In121": [-3.03, 3.03, 0.09], "As134": [1.37, -4.2, 1.26], "As101": [1.43, 1.28, -4.18], "As98": [-1.22, -1.55, -4.24], "As132": [4.35, -1.53, 1.26], "As114": [-1.37, -4.43, -1.45], "As115": [4.53, 1.47, -1.46], "As116": [4.49, -4.36, -1.47], "As102": [1.42, -4.54, -4.4], "As100": [4.57, -1.5, -4.35]}}, "change of HSE06's formation energy in a cell of twice the area, eV": 0.04, "higher_forms_without_the_electronic_search": {"HSE06": [{"eV_higher": 0.05, "net_spin_moment_mu_B": 1, "new_bonds_angstrom": {"As113–As130": 2.46, "In122–In137": 3.06, "As130–As133": 2.46}, "broken_bonds_angstrom": {"In122–As130": 3.78, "As130–In137": 3.26, "As130–Al142": 4.58}}], "r²SCAN": [{"eV_higher": 0.04, "net_spin_moment_mu_B": 1, "new_bonds_angstrom": {"As113–As130": 2.47, "In122–In137": 3.06, "As130–As133": 2.47}, "broken_bonds_angstrom": {"In122–As130": 3.77, "As130–In137": 3.24, "As130–Al142": 4.56}}, {"eV_higher": 0.22, "net_spin_moment_mu_B": 3}, {"eV_higher": 0.25, "net_spin_moment_mu_B": 1}]}}, {"charge": "−1", "formation_energy_eV": {"HSE06": 4.64, "HISS": 5.21, "r²SCAN": 4.23}, "in_HSE06": {"net_spin_moment_mu_B": 2, "atoms": [{"atom": "As130", "bonds_angstrom": {"Al142": 2.456, "In122": 2.591, "In137": 2.619}, "bond_angles_degrees": [97.0, 101.3, 102.0], "iao_charge": -0.31, "iao_charge_in_the_clean_stack": -0.29}, {"atom": "As133", "bonds_angstrom": {"Al141": 2.457, "In123": 2.591, "In139": 2.619}, "bond_angles_degrees": [97.1, 101.4, 102.1], "iao_charge": -0.31, "iao_charge_in_the_clean_stack": -0.29}, {"atom": "As118", "bonds_angstrom": {"Al110": 2.461, "In107": 2.617, "In124": 2.619}, "bond_angles_degrees": [106.1, 112.9, 113.4], "iao_charge": -0.15, "iao_charge_in_the_clean_stack": -0.29}, {"atom": "As113", "bonds_angstrom": {"Al109": 2.461, "In105": 2.618, "In121": 2.62}, "bond_angles_degrees": [106.0, 112.9, 113.3], "iao_charge": -0.15, "iao_charge_in_the_clean_stack": -0.29}], "distances_across_the_defect_angstrom": {"As130–As133": 3.56, "As133–As113": 3.77, "As130–As118": 3.78, "As130–As113": 4.06, "As133–As118": 4.07, "As118–As113": 4.2}, "largest_move_of_a_host_atom_angstrom": {"within 5 Å": 0.29, "beyond": 0.05}, "hirshfeld_spins": {"As118": 0.55, "As113": 0.54, "As133": 0.08}, "hyperfine_couplings_MHz": [{"atom": "As113", "isotope": "As-75", "isotropic": 142.4, "principal_values": [49.1, 55.2, 322.8]}, {"atom": "As118", "isotope": "As-75", "isotropic": 140.9, "principal_values": [47.3, 53.4, 322.1]}, {"atom": "As133", "isotope": "As-75", "isotropic": 91.0, "principal_values": [79.4, 80.2, 113.5]}, {"atom": "As130", "isotope": "As-75", "isotropic": 87.5, "principal_values": [76.4, 77.2, 108.9]}], "localised_orbitals": [{"eV": -0.3, "spin": "up", "filling": 1.0, "share_on_the_near_atoms": 0.37, "largest_shares": {"As130": 0.11, "As133": 0.06, "As118": 0.05, "As113": 0.02}}, {"eV": -0.19, "spin": "down", "filling": 1.0, "share_on_the_near_atoms": 0.41, "largest_shares": {"As130": 0.13, "As133": 0.12, "In122": 0.03, "In123": 0.03}}, {"eV": 0.41, "spin": "down", "filling": 0.0, "share_on_the_near_atoms": 0.67, "largest_shares": {"As113": 0.2, "As118": 0.19, "As133": 0.06, "As130": 0.06}}, {"eV": 0.74, "spin": "down", "filling": 0.0, "share_on_the_near_atoms": 0.71, "largest_shares": {"As118": 0.27, "As113": 0.26, "As116": 0.04, "As119": 0.04}}], "included_correction_for_periodic_images_eV": 0.03, "near_atoms_angstrom": {"As130": [-1.15, -1.36, 1.3], "As133": [1.15, 1.36, 1.31], "As118": [1.38, -1.58, -1.49], "As113": [-1.38, 1.59, -1.49], "In139": [2.83, 0.09, 2.86], "In137": [-2.83, -0.09, 2.86], "In107": [2.94, 0.03, -2.84], "In105": [-2.94, -0.03, -2.84], "Al142": [-0.08, -2.91, 2.88], "Al141": [0.07, 2.92, 2.88], "In123": [2.88, 2.91, 0.16], "In122": [-2.88, -2.91, 0.16], "In124": [2.95, -2.97, 0.08], "In121": [-2.95, 2.97, 0.08], "Al110": [-0.03, -3.0, -2.93], "Al109": [0.02, 3.01, -2.93], "As134": [1.34, -4.45, 1.51]}}, "change of HSE06's formation energy in a cell of twice the area, eV": 0.09, "higher_forms_without_the_electronic_search": {"HSE06": [{"eV_higher": 0.23, "net_spin_moment_mu_B": 0}], "r²SCAN": [{"eV_higher": 0.11, "net_spin_moment_mu_B": 0}, {"eV_higher": 0.56, "net_spin_moment_mu_B": 0, "new_bonds_angstrom": {"In107–In124": 2.92, "Al110–In124": 2.82, "As113–As118": 2.51, "As118–As130": 2.53, "As118–As133": 2.48}, "broken_bonds_angstrom": {"In107–As118": 3.77, "Al110–As118": 4.23, "As118–In124": 3.6, "In124–As132": 3.17}}]}}, {"charge": "−2", "formation_energy_eV": {"HSE06": 4.86, "HISS": 5.65, "r²SCAN": 4.29}, "in_HSE06": {"net_spin_moment_mu_B": 1, "atoms": [{"atom": "As130", "bonds_angstrom": {"Al142": 2.442, "In137": 2.589, "In122": 2.591}, "bond_angles_degrees": [97.9, 100.7, 103.0], "iao_charge": -0.31, "iao_charge_in_the_clean_stack": -0.29}, {"atom": "As133", "bonds_angstrom": {"Al141": 2.44, "In123": 2.595, "In139": 2.604}, "bond_angles_degrees": [96.6, 102.2, 102.9], "iao_charge": -0.31, "iao_charge_in_the_clean_stack": -0.29}, {"atom": "As118", "bonds_angstrom": {"Al110": 2.429, "In107": 2.584, "In124": 2.607}, "bond_angles_degrees": [98.0, 103.6, 105.6], "iao_charge": -0.3, "iao_charge_in_the_clean_stack": -0.29}, {"atom": "As113", "bonds_angstrom": {"Al109": 2.458, "In105": 2.61, "In121": 2.625}, "bond_angles_degrees": [106.9, 113.9, 113.9], "iao_charge": -0.14, "iao_charge_in_the_clean_stack": -0.29}], "distances_across_the_defect_angstrom": {"As130–As133": 3.55, "As130–As118": 3.61, "As133–As113": 3.82, "As133–As118": 3.86, "As118–As113": 3.93, "As130–As113": 4.11}, "largest_move_of_a_host_atom_angstrom": {"within 5 Å": 0.28, "beyond": 0.06}, "hirshfeld_spins": {"As113": 0.55}, "hyperfine_couplings_MHz": [{"atom": "As113", "isotope": "As-75", "isotropic": 280.1, "principal_values": [90.5, 94.4, 655.3]}, {"atom": "As118", "isotope": "As-75", "isotropic": 118.1, "principal_values": [97.1, 98.5, 158.6]}, {"atom": "As133", "isotope": "As-75", "isotropic": 87.7, "principal_values": [80.5, 81.1, 101.5]}, {"atom": "As119", "isotope": "As-75", "isotropic": 12.9, "principal_values": [-9.4, -8.6, 56.5]}], "localised_orbitals": [{"eV": -0.03, "spin": "up", "filling": 1.0, "share_on_the_near_atoms": 0.45, "largest_shares": {"As130": 0.14, "As133": 0.12, "In122": 0.03, "In123": 0.03}}, {"eV": -0.01, "spin": "down", "filling": 1.0, "share_on_the_near_atoms": 0.5, "largest_shares": {"As133": 0.15, "As130": 0.15, "In122": 0.04, "In123": 0.04}}, {"eV": 0.08, "spin": "up", "filling": 1.0, "share_on_the_near_atoms": 0.53, "largest_shares": {"As118": 0.2, "As130": 0.13, "As100": 0.04, "In137": 0.04}}, {"eV": 0.11, "spin": "down", "filling": 1.0, "share_on_the_near_atoms": 0.53, "largest_shares": {"As118": 0.19, "As130": 0.11, "As133": 0.04, "As100": 0.04}}, {"eV": 0.88, "spin": "down", "filling": 0.0, "share_on_the_near_atoms": 0.71, "largest_shares": {"As113": 0.46}}], "included_correction_for_periodic_images_eV": 0.14, "near_atoms_angstrom": {"As133": [1.13, 1.37, 1.34], "As130": [-1.18, -1.33, 1.36], "As118": [1.17, -1.38, -1.37], "As113": [-1.39, 1.59, -1.52], "In139": [2.83, 0.09, 2.84], "In107": [2.9, -0.1, -2.81], "In124": [2.85, -2.87, -0.04], "In123": [2.87, 2.88, 0.14], "In122": [-2.86, -2.89, 0.15], "In137": [-2.87, -0.1, 2.89], "Al142": [-0.1, -2.91, 2.88], "In105": [-2.93, -0.04, -2.86], "Al141": [0.08, 2.92, 2.89], "Al110": [0.1, -2.94, -2.89], "In121": [-2.95, 2.95, 0.09], "Al109": [0.04, 2.99, -2.95], "As134": [1.33, -4.42, 1.48]}}, "change of HSE06's formation energy in a cell of twice the area, eV": 0.08}, {"charge": "−3", "formation_energy_eV": {"HSE06": 5.44, "HISS": 6.45, "r²SCAN": 4.68}, "in_HSE06": {"net_spin_moment_mu_B": 0, "atoms": [{"atom": "As130", "bonds_angstrom": {"Al142": 2.435, "In137": 2.586, "In122": 2.596}, "bond_angles_degrees": [97.5, 101.7, 104.4], "iao_charge": -0.3, "iao_charge_in_the_clean_stack": -0.29}, {"atom": "As133", "bonds_angstrom": {"Al141": 2.435, "In139": 2.586, "In123": 2.596}, "bond_angles_degrees": [97.5, 101.7, 104.4], "iao_charge": -0.3, "iao_charge_in_the_clean_stack": -0.29}, {"atom": "As118", "bonds_angstrom": {"Al110": 2.424, "In107": 2.582, "In124": 2.585}, "bond_angles_degrees": [98.6, 104.6, 104.9], "iao_charge": -0.31, "iao_charge_in_the_clean_stack": -0.29}, {"atom": "As113", "bonds_angstrom": {"Al109": 2.424, "In105": 2.581, "In121": 2.584}, "bond_angles_degrees": [98.6, 104.5, 104.9], "iao_charge": -0.31, "iao_charge_in_the_clean_stack": -0.29}], "distances_across_the_defect_angstrom": {"As130–As133": 3.55, "As130–As118": 3.59, "As133–As113": 3.59, "As118–As113": 3.71, "As130–As113": 3.87, "As133–As118": 3.87}, "largest_move_of_a_host_atom_angstrom": {"within 5 Å": 0.25, "beyond": 0.07}, "localised_orbitals": [{"eV": 0.2, "spin": "both", "filling": 1.0, "share_on_the_near_atoms": 0.54, "largest_shares": {"As130": 0.17, "As133": 0.15, "In122": 0.04, "In123": 0.04}}, {"eV": 0.3, "spin": "both", "filling": 1.0, "share_on_the_near_atoms": 0.52, "largest_shares": {"As133": 0.09, "As113": 0.09, "As118": 0.09, "As130": 0.08}}, {"eV": 0.47, "spin": "both", "filling": 1.0, "share_on_the_near_atoms": 0.63, "largest_shares": {"As118": 0.19, "As113": 0.19, "As116": 0.05, "As119": 0.05}}], "included_correction_for_periodic_images_eV": 0.32, "near_atoms_angstrom": {"As130": [-1.16, -1.34, 1.37], "As133": [1.16, 1.34, 1.37], "As118": [1.19, -1.42, -1.34], "As113": [-1.19, 1.42, -1.34], "In107": [2.87, -0.1, -2.79], "In105": [-2.87, 0.1, -2.79], "In139": [2.87, 0.09, 2.85], "In137": [-2.87, -0.09, 2.85], "In123": [2.86, 2.87, 0.13], "In122": [-2.86, -2.88, 0.13], "In124": [2.88, -2.9, -0.06], "In121": [-2.88, 2.9, -0.06], "Al142": [-0.08, -2.92, 2.88], "Al141": [0.08, 2.92, 2.88], "Al109": [-0.1, 2.94, -2.88], "Al110": [0.1, -2.94, -2.88], "As134": [1.35, -4.43, 1.48]}}, "change of HSE06's formation energy in a cell of twice the area, eV": -0.01}], "charges_tried_and_not_held": {"r²SCAN": {"+2": "a hole lay in the stack's own filled states, wholly or in part"}}, "agreement_of_the_functionals": {"formation_energies_of_one_sign": "7 of 7"}, "run_times": ["r²SCAN relaxation in our DFT code (192 atoms): 98 s on 16 vCPUs (AMD EPYC).", "search of the defect's forms with the learned potential PET-MAD, 2 runs (191 atoms): 135 to 138 s each on 16 vCPUs (AMD EPYC, Intel Xeon).", "r²SCAN single point with a search for lower states in our DFT code (192 atoms): 137 s on 32 vCPUs (AMD EPYC).", "r²SCAN rough single points on the proposed forms in our DFT code, 8 runs (191 atoms): 293 to 345 s each on 16 vCPUs (AMD EPYC 9755, Intel Xeon 6975P-C).", "r²SCAN relaxation in our DFT code, 64 runs (191 to 192 atoms): 13 to 40 s each on one H100.", "relaxations with a learned potential, and not DFT, 11 runs (191 atoms): 2 to 7 s each on one shared H100.", "r²SCAN single point with a search for lower states in our DFT code, 6 runs (191 atoms): 17 to 34 s each on one H100.", "HSE06 relaxation in our DFT code (192 atoms): 211 s on 32 vCPUs (AMD EPYC).", "HSE06 single point with a search for lower states in our DFT code (192 atoms): 59 s on one H200.", "HSE06 relaxation in our DFT code, 17 runs (191 to 384 atoms): 23 to 166 s each on one H100.", "HSE06 single point with a search for lower states in our DFT code, 17 runs (191 atoms): 62 to 433 s each on one H100.", "HISS single point with a search for lower states in our DFT code, 8 runs (191 to 192 atoms): 77 to 147 s each on one H100.", "TASK single point with a search for lower states in our DFT code, 7 runs (191 atoms): 16 to 34 s each on one H100.", "TASK single point with a search for lower states in our DFT code (192 atoms): 144 s on 32 vCPUs (AMD EPYC)."]}